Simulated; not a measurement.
{"molecule": "ZnMe(nBu)", "what": "The cross section and rate for the ionisation of butyl(methyl)zinc by electrons, with its polarisability, in the gas", "formula": "C5H12Zn", "ligands": {"Me": "methyl", "nBu": "butyl"}, "about": "Each species is calculated as one molecule in vacuum, in its lowest form found. Molecules are chosen to fill series, and some have never been made.", "series": ["The ions of MMe(nBu), in the gas", "The ions of ZnMeX, in the gas"], "method": {"structure": "The lowest form found of the neutral, a singlet, from starts that the learned potential OrbMol-v2 proposed. It was relaxed in ωB97X-D3(BJ), in PySCF.", "cross_section": "The binary-encounter-Bethe (BEB) model of Kim and Rudd (Phys. Rev. A 50, 3954), a formula with no fitted constant, on the binding and kinetic energies of Hartree–Fock orbitals from PySCF 2.15.1. Those are in def2-TZVP. The level with the largest share (100%) of the orbital that ωB97X-D3(BJ)'s ion lacks is moved to ωB97M-V's vertical ionisation energy, as is any that lies above that, and the others keep Hartree–Fock's energies, which are often too deep. The rates depend strongly on those levels, so they're rougher than the peak. It's the total over all the ions that a collision gives, but leaves out excitation followed by autoionisation. Orbitals of like energies are listed together. Atoms beyond Ne have that basis uncontracted, and SBKJC core potentials, after Huo and Kim (Chem. Phys. Lett. 319, 576). Ionisation from those cores is left out.", "on_G₀W₀'s_levels": "The same sum, on ωB97X-D3(BJ)'s orbitals in that basis, with their binding energies from PySCF's G₀W₀ (density-fitted, by analytic continuation), and with no level moved. Each estimates a band of the photoelectron spectrum, without spin–orbit coupling, though beyond about 20 eV a real band often breaks up into satellites. Levels that DFT puts deeper than 40 eV only keep DFT's energies, and are marked so. A level's make-up is Löwdin's, in the free atoms' orbitals.", "dipole_and_polarisability": "ωB97M-V without its VV10 term, in PySCF, with all electrons in x2c-TZVPPall and diffuse functions. The polarisability is the electronic part alone, from the dipole in small static fields."}, "checks_against_measurements": ["On 13 measured peak cross sections of main-group molecules (etchants, CO2 and halides of Si, Ga, Ge and Sn), BEB on Hartree–Fock's levels is off by a mean of 1.54 Å² (20.6%), and it misses the limits that were set beforehand (20% in values, 50% in their differences, and 85% of those with the right sign). Its mean signed error is -9.8%, and its largest is 3.71 Å². Its differences between related molecules are 38% off, and 10 of the 11 that are clearly not zero have the right sign. On those 13, BEB on G₀W₀'s levels is off by 22.7%, and misses the limits too. On 7 more (alcohols, oxides of nitrogen and C2H2), which are too few to judge, the two are off by 12.5% and 20.6%, or 16.1% and 19.5% with a rough value for SiMe4.", "The rates, and the cross sections away from the peak, aren't checked.", "On 240 measured photoelectron bands up to 20 eV, of 50 small closed-shell molecules with no metal (matched in order), G₀W₀ is off by a mean of 0.24 eV (1.6%) and at most 1.0 eV, which passes the limit of 3% that was set beforehand. On 58 measured first bands of closed shells, many with heavy atoms, G₀W₀ is off by a mean of 0.15 eV (1.3%) and at most 0.5 eV, which passes the limit of 3% that was set beforehand. Radicals' aren't checked.", "On 16 measured polarisabilities (of hydrides, halides, three metallocenes and OsO4), ωB97M-V is off by a mean of 0.31 Å³ (3.6%), which passes the limit of 6% that was set beforehand, as do its trends. It had no case like this one, so this counts as unchecked."], "vertical_ionisation_energy_eV": {"ωB97M-V": 8.92, "PBE0-D3(BJ)": 8.66, "r²SCAN-D4": 8.56, "B2GP-PLYP-D3(BJ)": 8.83, "CCSD(T)": 8.94}, "Hartree–Fock_orbitals_[binding_eV,kinetic_eV,electrons]": [[9.4, 31.8, 2, "moved to the ionisation energy"], [11.4, 32.7, 2], [12.4, 33.3, 4], [12.9, 30.4, 2], [13.5, 30.2, 2], [14.1, 28.5, 4], [14.8, 27.6, 2], [15.5, 29.0, 4], [17.1, 23.9, 2], [20.3, 214.6, 2], [21.0, 286.2, 6], [21.1, 301.7, 2], [21.3, 114.8, 2], [23.0, 43.7, 2], [24.5, 43.4, 2], [26.2, 36.9, 2], [28.9, 34.6, 2], [105.6, 151.2, 6], [157.9, 79.2, 2], [304.9, 435.9, 10]], "BEB_cross_section_Å²": {"10 eV": 0.188, "12 eV": 0.603, "15 eV": 2.14, "20 eV": 5.82, "30 eV": 11.2, "50 eV": 15.6, "70 eV": 16.6, "100 eV": 16.3, "200 eV": 13.2, "500 eV": 8.0, "1000 eV": 4.96}, "its_peak": {"eV": 76, "Å²": 16.7}, "BEB_rate_coefficient_for_Maxwellian_electrons_m³_per_s": {"kT = 2 eV": {"value": 3.9e-16, "with_the_methods'_highest_and_lowest_ionisation_energies": [3.9e-16, 4.6e-16]}, "kT = 3 eV": {"value": 3.2e-15, "with_the_methods'_highest_and_lowest_ionisation_energies": [3.1e-15, 3.4e-15]}, "kT = 5 eV": {"value": 2.1e-14, "with_the_methods'_highest_and_lowest_ionisation_energies": [2.1e-14, 2.2e-14]}, "kT = 10 eV": {"value": 1.1e-13, "with_the_methods'_highest_and_lowest_ionisation_energies": [1.1e-13, 1.1e-13]}}, "on_G₀W₀'s_levels": {"G₀W₀_levels_[binding_eV,kinetic_eV,electrons,make-up]": [[9.0, 33.0, 2, "82% C 2p"], [11.0, 39.9, 2, "56% C 2p, 28% Zn 4s"], [11.7, 35.1, 4, "65% C 2p, 32% H 1s"], [12.1, 33.0, 2, "60% C 2p, 36% H 1s"], [12.8, 34.6, 2, "59% C 2p, 37% H 1s"], [13.4, 38.0, 4, "56% C 2p, 38% H 1s"], [13.9, 32.0, 2, "62% C 2p, 32% H 1s"], [14.3, 38.9, 2, "73% C 2p"], [14.6, 31.9, 2, "67% C 2p, 27% H 1s"], [15.9, 51.2, 2, "60% C 2p, 25% H 1s"], [16.4, 264.6, 6, "87% Zn 3d"], [16.6, 303.5, 4, "100% Zn 3d"], [19.0, 36.2, 2, "34% H 1s, 33% C 2p"], [20.4, 38.5, 2, "43% C 2s, 33% H 1s"], [21.6, 37.4, 2, "53% C 2s, 40% H 1s"], [22.9, 36.9, 2, "55% C 2s, 26% H 1s"], [25.0, 35.2, 2, "65% C 2s, 24% H 1s"], [90.0, 150.6, 6, "100% Zn 3p", "DFT's"], [137.3, 78.8, 2, "99% Zn 3s", "DFT's"], [279.0, 435.5, 10, "99% C 1s", "DFT's"]], "BEB_cross_section_Å²": {"10 eV": 0.158, "12 eV": 0.642, "15 eV": 2.59, "20 eV": 6.58, "30 eV": 12.4, "50 eV": 17.1, "70 eV": 18.2, "100 eV": 17.9, "200 eV": 14.5, "500 eV": 8.87, "1000 eV": 5.52}, "its_peak": {"eV": 76, "Å²": 18.3}, "BEB_rate_coefficient_for_Maxwellian_electrons_m³_per_s": {"kT = 2 eV": 4.4e-16, "kT = 3 eV": 3.6e-15, "kT = 5 eV": 2.4e-14, "kT = 10 eV": 1.2e-13}, "agreement": "Its first level, at 9.04 eV, is 1% above ωB97M-V's vertical ionisation energy. Its peak is 10% above that on Hartree–Fock's levels, and its rate at kT = 3 eV is 13% above theirs."}, "in_ωB97M-V": {"dipole_moment_D": 0.23, "mean_polarisability_Å³": 13.5}, "atoms_in_ωB97X-D3(BJ)_Å": "Zn 0.000 0.000 0.000; C 0.562 0.392 -1.821; H 1.316 -0.333 -2.173; H 1.009 1.398 -1.899; H -0.288 0.352 -2.523; C 1.230 -3.820 2.509; C 0.417 -2.753 1.778; C 0.307 -1.433 2.544; C -0.563 -0.386 1.832; H 2.258 -3.471 2.704; H 0.774 -4.065 3.483; H 1.297 -4.752 1.926; H -0.599 -3.135 1.571; H 0.873 -2.562 0.786; H 1.325 -1.034 2.707; H -0.092 -1.648 3.554; H -0.581 0.553 2.414; H -1.613 -0.735 1.806", "run_times": ["ωB97X-D3(BJ) relaxations of a neutral species, with its vibrations, and its single points in four functionals and with spin–orbit coupling, and its ions at that structure, its Hartree–Fock orbitals and its dipole in small fields, in PySCF (18 atoms): 565 s on 8 vCPUs (AMD EPYC).", "ωB97X-D3(BJ) single points of a neutral and its cation, with the neutral's Hartree–Fock orbitals and G0W0 levels, in PySCF (18 atoms): 141 s on 4 vCPUs (Intel Xeon)."]}